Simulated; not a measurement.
{"material": "Au(001) on TaSi₂(10−11) (C40 structure)", "family": "metal films on silicides and a germanide", "design": {"metal": "Au(001)", "substrate": "TaSi2(10-11)"}, "interface": "Au(001) on TaSi₂(10−11) (C40 structure)", "metal_structure": "fcc", "model": "A clean film on a clean face, at 0 K. It is strained to a common cell with at least six of its atoms to a layer, and never to a smaller one or a multiple of that, even where the two lattices match, so it usually meets the face at many different sites. The work of adhesion is the work to part them, or twice the metal's surface energy if that is less. The contact angle follows from it by the Young–Dupré equation.", "method": "r²SCAN+rVV10 with PAW at 450 eV, in the DFT code. The learned potential PET-MAD searched for the face's reconstruction and the film's placing, and DFT relaxed the lowest that it found, with the ceramic's lower half held and the film's outer layers rigid. There is no dipole correction. Each material's crystal and surface energy, and an insulator's band edges, were calculated once beforehand, and aren't among this design's timed runs.", "check_against_measurements": {"summary": "No measurement of wetting was found for these crystals, so the values are unchecked. On insulating oxides and halides, the same method's changes were 0.73 J/m² off, against 0.84 for predicting none.", "properties": {}}, "work_of_adhesion_J_per_m2": 2.79, "work_to_part_J_per_m2": 2.88, "work_to_part_before_sides_relax_J_per_m2": 3.19, "work_to_part_by_PET_MAD_J_per_m2": 2.37, "given_back_as_sides_relax_J_per_m2": {"film": 0.23, "ceramic": 0.07}, "contact_angle_degrees": 0, "metal_surface_energy_J_per_m2": 1.39, "ceramic_surface_energy_mean_of_both_faces_J_per_m2": 2.44, "first_layer_above_highest_ceramic_atom_angstrom": 1.49, "first_layer_to_nearest_ceramic_atom": {"Au–Si": {"least_angstrom": 2.31, "mean_angstrom": 2.58, "film_atoms": 13, "film_atoms_near_the_least": 9, "near_means_within_angstrom": 0.35}, "Au–Ta": {"least_angstrom": 2.63, "mean_angstrom": 2.97, "film_atoms": 13, "film_atoms_near_the_least": 8, "near_means_within_angstrom": 0.35}}, "in_the_top_angstrom_of_a_cell_of_the_bare_face": "2 Si and 1 Ta", "area_angstrom2": 110.8, "film_principal_strains": [0.048, -0.0327], "angle_as_laid_between_film_shortest_in_plane_bond_and_face_shortest_repeat_degrees": 12.2, "k_mesh": [3, 3, 1], "crystals": ["TaSi₂ is indexed in P6422, with a = 4.767 Å, c = 6.556 Å, as DFT relaxed it. It started from the Crystallography Open Database's entry 1532207, which PET-MAD relaxed first."], "structure_relaxed_by_PET_MAD": {"cell_angstrom": [[-5.302, -9.112, 0.0], [9.507, -4.556, 0.0], [0.0, 0.0, 28.843]], "elements": ["Si", "Si", "Si", "Si", "Si", "Si", "Si", "Si", "Si", "Si", "Si", "Si", "Ta", "Ta", "Ta", "Ta", "Ta", "Ta", "Ta", "Ta", "Ta", "Si", "Si", "Si", "Si", "Si", "Si", "Si", "Si", "Si", "Si", "Si", "Si", "Si", "Si", "Si", "Si", "Si", "Si", "Ta", "Ta", "Ta", "Ta", "Ta", "Ta", "Ta", "Ta", "Ta", "Si", "Si", "Si", "Si", "Si", "Si", "Si", "Si", "Si", "Si", "Si", "Si", "Si", "Si", "Si", "Si", "Si", "Si", "Ta", "Ta", "Ta", "Ta", "Ta", "Ta", "Ta", "Ta", "Ta", "Si", "Si", "Si", "Si", "Si", "Si", "Au", "Au", "Au", "Au", "Au", "Au", "Au", "Au", "Au", "Au", "Au", "Au", "Au", "Au", "Au", "Au", "Au", "Au", "Au", "Au", "Au", "Au", "Au", "Au", "Au", "Au", "Au", "Au", "Au", "Au", "Au", "Au", "Au", "Au", "Au", "Au", "Au", "Au", "Au", "Au", "Au", "Au", "Au", "Au", "Au", "Au", "Au", "Au", "Au", "Au", "Au", "Au"], "positions_angstrom": [[1.643, -8.178, 5.619], [0.242, -3.622, 5.619], [3.045, -12.734, 5.619], [-0.292, -9.521, 5.5], [-1.694, -4.965, 5.5], [6.411, -4.965, 5.5], [-3.627, -8.515, 6.242], [4.478, -8.515, 6.242], [3.077, -3.959, 6.242], [-1.061, -6.675, 6.922], [7.044, -6.675, 6.922], [0.34, -11.23, 6.922], [1.32, -5.803, 6.799], [-0.082, -1.247, 6.799], [2.721, -10.358, 6.799], [5.961, -10.603, 7.307], [4.559, -6.047, 7.307], [-2.145, -10.603, 7.307], [0.306, -8.611, 8.021], [-1.096, -4.055, 8.021], [7.01, -4.055, 8.021], [4.19, -12.428, 7.916], [2.788, -7.872, 7.916], [1.387, -3.316, 7.916], [-2.238, -8.169, 8.404], [5.867, -8.169, 8.404], [4.466, -3.614, 8.404], [4.122, -9.892, 9.058], [2.72, -5.336, 9.058], [1.318, -0.78, 9.058], [0.293, -6.053, 9.158], [8.398, -6.053, 9.158], [1.695, -10.609, 9.158], [-2.153, -5.642, 9.733], [5.953, -5.642, 9.733], [-0.751, -10.197, 9.733], [1.706, -8.262, 10.234], [0.304, -3.706, 10.234], [3.107, -12.818, 10.234], [-3.931, -7.443, 10.262], [4.174, -7.443, 10.262], [2.772, -2.887, 10.262], [-0.772, -7.722, 10.839], [7.327, -7.716, 10.869], [5.935, -3.16, 10.864], [1.686, -5.71, 11.434], [0.282, -1.151, 11.448], [3.087, -10.27, 11.469], [5.58, -9.546, 11.483], [4.18, -5.004, 11.46], [-2.521, -9.552, 11.452], [-0.829, -5.224, 11.948], [7.296, -5.211, 11.992], [0.588, -9.788, 11.984], [-2.586, -6.962, 12.51], [5.52, -6.964, 12.587], [4.119, -2.4, 12.535], [4.482, -12.256, 12.614], [3.108, -7.706, 12.604], [1.684, -3.134, 12.574], [0.658, -7.326, 13.167], [-0.783, -2.705, 13.298], [2.062, -11.809, 13.358], [4.521, -9.896, 13.854], [3.095, -5.358, 13.775], [-3.585, -9.876, 13.8], [-1.18, -9.08, 13.768], [-2.564, -4.528, 13.773], [5.51, -4.485, 13.717], [0.629, -4.773, 14.212], [8.746, -4.779, 14.35], [2.054, -9.304, 14.39], [-3.53, -7.393, 14.802], [4.428, -7.378, 14.889], [3.138, -2.873, 14.827], [-1.089, -6.598, 14.729], [6.886, -6.485, 14.861], [0.212, -11.078, 14.925], [1.8, -6.84, 15.313], [0.662, -2.36, 15.243], [3.488, -11.417, 15.498], [2.82, -19.17, 16.886], [6.853, -13.984, 16.549], [9.449, -12.678, 16.544], [5.572, -17.746, 16.949], [8.251, -16.309, 17.345], [10.878, -14.996, 17.044], [13.427, -13.687, 17.021], [7.063, -20.183, 17.385], [9.326, -18.723, 16.482], [11.963, -17.53, 17.074], [5.364, -11.569, 17.359], [10.696, -21.469, 16.878], [3.793, -15.304, 17.187], [6.102, -9.525, 19.173], [4.707, -13.446, 19.276], [7.491, -11.974, 19.118], [3.388, -17.291, 19.126], [6.079, -15.83, 19.156], [8.829, -14.351, 19.193], [11.426, -13.049, 19.205], [4.78, -19.694, 19.108], [7.516, -18.255, 19.29], [10.213, -16.888, 19.243], [12.846, -15.48, 19.273], [8.97, -20.761, 19.244], [11.471, -19.378, 19.216], [2.781, -19.164, 21.293], [6.775, -13.907, 21.293], [9.461, -12.505, 21.293], [5.467, -17.762, 21.293], [8.153, -16.36, 21.293], [10.84, -14.958, 21.293], [13.526, -13.557, 21.293], [6.846, -20.215, 21.293], [9.532, -18.814, 21.293], [12.218, -17.412, 21.293], [5.397, -11.454, 21.293], [10.91, -21.267, 21.293], [4.089, -15.309, 21.293], [6.051, -9.526, 23.343], [4.743, -13.382, 23.343], [7.429, -11.98, 23.343], [3.435, -17.236, 23.343], [6.121, -15.835, 23.343], [8.807, -14.433, 23.343], [11.494, -13.031, 23.343], [4.813, -19.69, 23.343], [7.499, -18.288, 23.343], [10.186, -16.886, 23.343], [12.872, -15.484, 23.343], [8.878, -20.741, 23.343], [11.564, -19.339, 23.343]]}, "structure_relaxed_by_DFT": {"cell_angstrom": [[-5.302, -9.112, 0.0], [9.507, -4.556, 0.0], [0.0, 0.0, 28.843]], "elements": ["Si", "Si", "Si", "Si", "Si", "Si", "Si", "Si", "Si", "Si", "Si", "Si", "Ta", "Ta", "Ta", "Ta", "Ta", "Ta", "Ta", "Ta", "Ta", "Si", "Si", "Si", "Si", "Si", "Si", "Si", "Si", "Si", "Si", "Si", "Si", "Si", "Si", "Si", "Si", "Si", "Si", "Ta", "Ta", "Ta", "Ta", "Ta", "Ta", "Ta", "Ta", "Ta", "Si", "Si", "Si", "Si", "Si", "Si", "Si", "Si", "Si", "Si", "Si", "Si", "Si", "Si", "Si", "Si", "Si", "Si", "Ta", "Ta", "Ta", "Ta", "Ta", "Ta", "Ta", "Ta", "Ta", "Si", "Si", "Si", "Si", "Si", "Si", "Au", "Au", "Au", "Au", "Au", "Au", "Au", "Au", "Au", "Au", "Au", "Au", "Au", "Au", "Au", "Au", "Au", "Au", "Au", "Au", "Au", "Au", "Au", "Au", "Au", "Au", "Au", "Au", "Au", "Au", "Au", "Au", "Au", "Au", "Au", "Au", "Au", "Au", "Au", "Au", "Au", "Au", "Au", "Au", "Au", "Au", "Au", "Au", "Au", "Au", "Au", "Au"], "positions_angstrom": [[1.643, -8.178, 5.619], [0.242, -3.622, 5.619], [3.045, -12.734, 5.619], [-0.292, -9.521, 5.5], [-1.694, -4.965, 5.5], [6.411, -4.965, 5.5], [-3.627, -8.515, 6.242], [4.478, -8.515, 6.242], [3.077, -3.959, 6.242], [-1.061, -6.675, 6.922], [7.044, -6.675, 6.922], [0.34, -11.23, 6.922], [1.32, -5.803, 6.799], [-0.082, -1.247, 6.799], [2.721, -10.358, 6.799], [5.961, -10.603, 7.307], [4.559, -6.047, 7.307], [-2.145, -10.603, 7.307], [0.306, -8.611, 8.021], [-1.096, -4.055, 8.021], [7.01, -4.055, 8.021], [4.19, -12.428, 7.916], [2.788, -7.872, 7.916], [1.387, -3.316, 7.916], [-2.238, -8.169, 8.404], [5.867, -8.169, 8.404], [4.466, -3.614, 8.404], [4.122, -9.892, 9.058], [2.72, -5.336, 9.058], [1.318, -0.78, 9.058], [0.293, -6.053, 9.158], [8.398, -6.053, 9.158], [1.695, -10.609, 9.158], [-2.153, -5.642, 9.733], [5.953, -5.642, 9.733], [-0.751, -10.197, 9.733], [1.706, -8.262, 10.234], [0.304, -3.706, 10.234], [3.107, -12.818, 10.234], [-3.931, -7.443, 10.262], [4.174, -7.443, 10.262], [2.772, -2.887, 10.262], [-0.774, -7.72, 10.839], [7.324, -7.714, 10.857], [5.942, -3.155, 10.869], [1.695, -5.711, 11.465], [0.285, -1.146, 11.487], [3.096, -10.262, 11.497], [5.596, -9.547, 11.494], [4.2, -4.996, 11.48], [-2.505, -9.552, 11.483], [-0.831, -5.218, 11.944], [7.285, -5.214, 11.982], [0.585, -9.788, 11.975], [-2.576, -6.945, 12.52], [5.543, -6.957, 12.584], [4.129, -2.396, 12.532], [4.51, -12.267, 12.639], [3.122, -7.724, 12.621], [1.706, -3.16, 12.585], [0.652, -7.336, 13.192], [-0.757, -2.73, 13.323], [2.084, -11.831, 13.369], [4.562, -9.911, 13.864], [3.128, -5.359, 13.798], [-3.559, -9.906, 13.834], [-1.155, -9.078, 13.791], [-2.542, -4.508, 13.776], [5.544, -4.491, 13.767], [0.654, -4.79, 14.214], [8.771, -4.78, 14.346], [2.078, -9.312, 14.369], [-3.489, -7.43, 14.841], [4.483, -7.389, 14.887], [3.157, -2.889, 14.838], [-1.084, -6.58, 14.784], [6.938, -6.492, 14.903], [0.228, -11.08, 14.923], [1.854, -6.86, 15.291], [0.666, -2.382, 15.276], [3.517, -11.392, 15.51], [2.865, -19.137, 16.914], [6.963, -13.949, 16.695], [9.512, -12.543, 16.689], [5.636, -17.763, 16.945], [8.326, -16.398, 17.297], [10.836, -14.931, 17.032], [13.415, -13.694, 17.009], [7.084, -20.171, 17.35], [9.459, -18.828, 16.596], [11.932, -17.488, 17.021], [5.392, -11.542, 17.355], [10.706, -21.493, 16.887], [3.854, -15.226, 17.176], [6.128, -9.533, 19.132], [4.711, -13.433, 19.224], [7.524, -11.992, 19.051], [3.444, -17.262, 19.066], [6.117, -15.804, 19.048], [8.835, -14.39, 19.135], [11.425, -13.042, 19.149], [4.791, -19.696, 19.043], [7.52, -18.259, 19.241], [10.246, -16.902, 19.2], [12.829, -15.486, 19.2], [8.992, -20.771, 19.162], [11.472, -19.392, 19.124], [2.782, -19.172, 21.164], [6.777, -13.915, 21.164], [9.463, -12.513, 21.164], [5.469, -17.77, 21.164], [8.155, -16.368, 21.164], [10.841, -14.966, 21.164], [13.527, -13.565, 21.164], [6.847, -20.223, 21.164], [9.533, -18.822, 21.164], [12.219, -17.42, 21.164], [5.398, -11.462, 21.164], [10.911, -21.275, 21.164], [4.09, -15.317, 21.164], [6.052, -9.534, 23.214], [4.744, -13.39, 23.214], [7.43, -11.988, 23.214], [3.436, -17.244, 23.214], [6.122, -15.843, 23.214], [8.809, -14.441, 23.214], [11.495, -13.039, 23.214], [4.814, -19.698, 23.214], [7.501, -18.296, 23.214], [10.187, -16.894, 23.214], [12.873, -15.492, 23.214], [8.879, -20.749, 23.214], [11.565, -19.347, 23.214]]}, "work_of_adhesion_is_capped": "The calculated work to part is larger than the metal's own work of cohesion, so the work of adhesion is the latter. The work to part is the interface's, and a margin of under about 0.1 J/m² doesn't settle which would break first.", "run_times": ["search of a film's placings with PET-MAD (133 atoms): 164 s on 16 vCPUs (AMD EPYC).", "r²SCAN+rVV10 relaxation of a slab, 5 runs (52 to 133 atoms): 80 to 1,048 s each on 16 vCPUs (AMD EPYC, Intel Xeon)."]}